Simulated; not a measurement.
{"formula": "La2Ni2O5", "space_group": "C2/c", "property": "infrared spectrum", "method": {"name": "PBEsol+U (U = 6.2 eV on Ni), from the harmonic vibrations at Γ and the Born charges", "program": "dft", "known_error": "In our tests of r²SCAN on 200 measured infrared and Raman lines of 41 crystals, half of the frequencies were within 1.6% and nine in ten within 7%, soft ones worst, but no intensity was compared with a measurement; none of those tests was in PBEsol+U."}, "notes": ["By symmetry, the optical modes are 10Ag + 11Bg, seen in Raman spectra alone; and 15Au + 15Bu, seen in infrared spectra alone.", "The lines are at their harmonic, transverse frequencies. Stability away from Γ wasn't calculated. Only some are described one by one, mostly the strongest. Intensities are areas, averaged over directions and for a mole of the formula as it's written. A relative one has the largest as 100. Brackets give the direction of the field that is absorbed. Only the main shares of the kinetic energy are given. A line with no motion named may still stretch bonds.", "The remaining notes are on the crystal's structure and ground state.", "In our tests on oxides of divalent Mn or Ni, the gap in r²SCAN with a U was mostly too narrow, by up to 1.8 eV.", "r²SCAN+U can choose the wrong magnetic order, or give one to a crystal that really has none."], "caution": "Some of these results are doubtful; see the notes after them.", "values": {"infrared_active_lines": 30, "strongest_line_cm-1": 582, "its_intensity_km_per_mol": 671, "total_intensity_km_per_mol": 6354, "highest_polar_longitudinal_frequency_cm-1": 701, "lines": [{"frequency_cm-1": 64, "symmetry": "Au (∥ b)", "relative_intensity": 0, "raman_active": false, "kinetic_energy": "La 92%"}, {"frequency_cm-1": 150, "symmetry": "Bu (⊥ b)", "relative_intensity": 54, "raman_active": false, "kinetic_energy": "Ni 50%, O 30%, La 20%"}, {"frequency_cm-1": 164, "symmetry": "Bu (⊥ b)", "relative_intensity": 62, "raman_active": false, "kinetic_energy": "Ni 43%, La 39%, O 19%"}, {"frequency_cm-1": 257, "symmetry": "Bu (⊥ b)", "relative_intensity": 68, "raman_active": false, "kinetic_energy": "Ni 57%, O 33%"}, {"frequency_cm-1": 294, "symmetry": "Bu (⊥ b)", "relative_intensity": 100, "raman_active": false, "kinetic_energy": "O 67%, Ni 32%"}, {"frequency_cm-1": 338, "symmetry": "Bu (⊥ b)", "relative_intensity": 76, "raman_active": false, "kinetic_energy": "O 88%"}, {"frequency_cm-1": 379, "symmetry": "Au (∥ b)", "relative_intensity": 70, "raman_active": false, "kinetic_energy": "O 77%, Ni 22%"}, {"frequency_cm-1": 565, "symmetry": "Au (∥ b)", "relative_intensity": 93, "raman_active": false, "kinetic_energy": "O 73%, Ni 27%", "motion": "stretches Ni–O"}, {"frequency_cm-1": 582, "symmetry": "Bu (⊥ b)", "relative_intensity": 100, "raman_active": false, "kinetic_energy": "O 76%, Ni 24%", "motion": "stretches Ni–O"}, {"frequency_cm-1": 671, "symmetry": "Bu (⊥ b)", "relative_intensity": 47, "raman_active": false, "kinetic_energy": "O 83%, Ni 17%", "motion": "stretches Ni–O"}], "all_absorbing_lines_cm-1": [64, 107, 120, 145, 150, 152, 163, 164, 185, 195, 210, 223, 231, 234, 257, 257, 294, 305, 338, 353, 379, 391, 397, 432, 466, 557, 565, 582, 584, 671], "their_relative_intensities": [0, 5, 1, 51, 54, 8, 47, 62, 2, 0, 4, 24, 0, 27, 7, 68, 100, 3, 76, 12, 70, 2, 48, 30, 1, 1, 93, 100, 2, 47]}, "structure": {"cell": {"a": 7.843, "b": 7.814, "c": 7.506, "beta": 94.43}, "sites": [["La", "8f", 0.2484, 0.2382, 0.2493], ["Ni", "4a", 0, 0, 0], ["Ni", "4b", 0, 0.5, 0], ["O", "4e", 0, 0.5581, 0.25], ["O", "8f", 0.0314, 0.2327, 0.456], ["O", "8f", 0.2318, 0.0361, 0.9754]], "relaxed_in": "r²SCAN+U (U = 2.4 eV on Ni)", "starting_structure": "a calculated one from the Materials Project"}, "ground_state": {"method": "r²SCAN+U", "program": "dft", "energy_above_hull_meV_per_atom": 92, "magnetic_order": "antiferromagnetic"}, "notes_on_the_results": {"notes": ["Perturbation theory here doesn't take r²SCAN+U with spin, so the crystal was relaxed again in PBEsol+U, with a U of 6.2 eV on Ni. These results are for that crystal, and the structure that is given is the one from which it began. The new cell is 1.2% smaller, and its gap on the k-mesh is 2.42 eV.", "The second strongest line, at 294 cm⁻¹, is 100% as strong as the strongest, so a small error could make them change places.", "The Born charges, as means over directions and each element's atoms, are 4.33 for La, 1.57 for Ni and −2.36 for O.", "The remaining notes are on the crystal's structure and ground state.", "Another structure of this formula, one from the Materials Project in space group Ima2, lies 15 meV per atom below the crystal."]}, "run_times": {"this_property": ["PBEsol+U single point, 4 runs (18 atoms, spin-polarised): from 17 s (30 k-points, light settings) to 60 s (45 k-points) on 4 vCPUs (AMD EPYC), summing to 1.9 min.", "PBEsol+U single point (18 atoms, 192 k-points, spin-polarised): 50 s on 16 vCPUs (AMD EPYC).", "PBEsol+U search for the lowest filling of the orbitals, 2 runs (18 atoms, 16 k-points, spin-polarised, light settings): 19 s to 2.1 min each on 4 vCPUs (AMD EPYC).", "PBEsol+U relaxation (18 atoms, 45 k-points, spin-polarised, 8 steps): 61 s on 16 vCPUs (AMD EPYC).", "PBEsol+U single point with band energies, 3 runs (18 atoms, 192 k-points, spin-polarised): from 40 s (bands at 134 k-points) to 86 s (bands at 30 k-points) on 16 vCPUs, summing to 3.3 min.", "PBEsol+U DFPT Γ-point phonons, permittivity and Born charges with their ground state (18 atoms, 72 k-points, 288-point k-mesh for the field's response in a reduced basis, spin-polarised): 20 min on 32 vCPUs (Intel Xeon).", "Together these used 12 vCPU-hours."]}}